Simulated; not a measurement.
{"formula": "ZrCoRhZn", "space_group": "F-43m", "property": "relaxed structure and formation energy", "method": {"name": "r²SCAN", "program": "dft", "known_error": "On magnetic metals in our tests, it missed measured formation enthalpies by 0.08 eV per atom and volumes by 2% on average. Its competing phases and elements may have used any of our builds. Put on one zero, their energies agreed within 0.13 meV per atom in nine of ten, but about one magnetic run in fifty ended in another state."}, "notes": ["A learned potential took the relaxation's first steps, and DFT finished it. No distortion of lower symmetry was looked for, except any that an order of spins or orbitals brings, so the crystal may be unstable against one.", "The hull is built from a list of measured and predicted phases of these elements, in the same method. Most of those were relaxed by a learned potential and then loosely by DFT, which in a few left the potential's cell as it was.", "In our tests the cohesive energies of 22 transition metals missed by 0.4 eV per atom on average, and a compound carries its elements' errors in proportion.", "The states at the Fermi level are averaged over about 0.1 eV.", "Our list of phases has no other structure of this formula, so none was compared.", "r²SCAN puts the magnetic metals Cr, Fe and Co too low in energy beside many of their compounds, so one that has been made can seem unstable, most of all where that element is among its competing phases. In our tests, the formation energies of CoSb, Co₂P, Zr₂Co, HfCo₂, FeGe, FeSi and Cr₃Si lay about 0.1 to 0.2 eV per atom above measured ones, but those of Pt's alloys with Cr or Fe (CrPt₃, FePt, FePt₃ and Fe₃Pt) lay about as far below.", "r²SCAN can give a metal moments that are too large, or that the real one lacks, and can choose the wrong order."], "caution": "Some of these results are doubtful; see the notes after them.", "structure": {"cell": {"a": 6.17}, "sites": [["Zr", "4a", 0, 0, 0], ["Co", "4c", 0.25, 0.25, 0.25], ["Rh", "4d", 0.75, 0.75, 0.75], ["Zn", "4b", 0.5, 0.5, 0.5]], "relaxed_in": "r²SCAN", "before_relaxation": {"source": "a calculated one from the Open Quantum Materials Database", "space_group": "F-43m", "cell": {"a": 6.192}, "sites": [["Zr", "4a", 0, 0, 0], ["Co", "4c", 0.25, 0.25, 0.25], ["Rh", "4d", 0.75, 0.75, 0.75], ["Zn", "4b", 0.5, 0.5, 0.5]]}}, "values": {"formation_energy_eV_per_atom": -0.495, "energy_above_hull_meV_per_atom": 60, "cohesive_energy_eV_per_atom": 4.83, "band_gap_eV": 0.0, "states_at_fermi_level_per_eV_per_atom": 0.3, "unenhanced_sommerfeld_coefficient_mJ_per_K2_per_mol_of_atoms": 0.72, "density_g_per_cm3": 9.0, "volume_Å3_per_atom": 14.68, "magnetic_order": "antiferromagnetic", "kind_of_order_is_decided_in_this_method": true, "net_moment_μB_per_formula_unit": 0.0, "dimensions_of_bonding": 3, "is_polar": false, "nearest_neighbours_Å": {"Co–Zn": 2.67, "Zr–Co": 2.67, "Zr–Rh": 2.67}, "neighbours": {"Zr": "4 Co at 2.67 Å, 4 Rh at 2.67 Å and 6 Zn at 3.09 Å", "Co": "4 Zr at 2.67 Å, 4 Zn at 2.67 Å and 6 Rh at 3.09 Å", "Rh": "4 Zr at 2.67 Å, 4 Zn at 2.67 Å and 6 Co at 3.09 Å", "Zn": "4 Co at 2.67 Å, 4 Rh at 2.67 Å and 6 Zr at 3.09 Å"}, "lowest_mixture_of_other_formulas": [{"formula": "ZrRh2Zn", "space_group": "Fm-3m", "share_of_atoms": 0.391, "formation_energy_eV_per_atom": -0.848, "structure_is_from": "the Materials Project"}, {"formula": "Zr6Co23", "space_group": "Fm-3m", "share_of_atoms": 0.315, "formation_energy_eV_per_atom": -0.195, "structure_is_from": "the Materials Project"}, {"formula": "ZrRhZn", "space_group": "Cmcm", "share_of_atoms": 0.163, "formation_energy_eV_per_atom": -0.735, "structure_is_from": "Alexandria"}, {"formula": "ZrZn3", "space_group": "P6_3/mmc", "share_of_atoms": 0.13, "formation_energy_eV_per_atom": -0.322, "structure_is_from": "the Materials Project"}], "energy_above_that_mixture_meV_per_atom": 60}, "notes_on_the_results": {"notes": ["The formation energy is relative to ω-Zr (lower in r²SCAN than its usual form), ferromagnetic fcc Co (lower in r²SCAN than its usual form), fcc Rh and hcp Zn.", "In its magnetic order, a distortion strains the crystal by up to 1.1%, which is averaged out in the structure that is given."]}, "run_times": {"relaxation_and_ground_state": ["The learned potential PET-OMat, first guess at the structure, which DFT may not use (4 atoms): 9 s on 4 vCPUs (AMD EPYC).", "r²SCAN single point, 7 runs: from 5 s (4 atoms, 8×8×8 k-mesh, light settings) to 31 s (16 atoms, 128 k-points, spin-polarised, light settings) on 4 vCPUs (AMD EPYC), summing to 1.8 min.", "r²SCAN single point, 2 runs (spin-polarised): 27 s (8 atoms, 2,048 k-points) and 49 s (16 atoms, 1,024 k-points) on 16 vCPUs (AMD EPYC).", "r²SCAN relaxation (4 atoms, 9×9×9 k-mesh, spin-polarised, 4 steps): 17 s on 4 vCPUs (AMD EPYC).", "r²SCAN relaxation, 4 runs (spin-polarised): from 12 s (4 atoms, 15×15×15 k-mesh, 2 steps) to 48 s (8 atoms, 2,048 k-points, 5 steps) on 16 vCPUs (AMD EPYC), summing to 1.8 min.", "r²SCAN single point with band energies (16 atoms, 1,024 k-points, bands at 100 k-points, spin-polarised): 58 s on 16 vCPUs (AMD EPYC).", "Together these used 74 vCPU-minutes."]}}